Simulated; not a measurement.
{"formula": "CuBr", "space_group": "F-43m", "property": "the electronic and static permittivities, Born charges and optical vibrations at Γ", "method": {"name": "the dielectric response, starting from the crystal as relaxed in HSE06+D3", "program": "our DFT code", "run_in": "HSE06+D3", "as_run": ["Our DFT code calculated the response to a field and the vibrations at Γ by perturbation theory in HSE06+D3, for the relaxed crystal."], "by_quantity": ["birefringence: HSE06+D3, of the electrons alone, at long wavelengths; in size", "refractive index: HSE06+D3, of the electrons alone, at long wavelengths"], "in_general": "Perturbation theory gives the electronic permittivity and, except in most magnets, the Born charges. Where it can't take the ground state's functional, another stands in. Harmonic vibrations give the ions' part. Against measurements, r²SCAN's electronic permittivity was typically 5% off (HSE06's 2%), at worst 31% high or 66% low, and the top frequency 3%. Across 120 crystals, r²SCAN's static permittivity was typically 4% off below 20, and 21% above. Our DFT code gives the electrons' response and force constants. A repeat uses VASP. Our own scripts take slopes where runs give only forces or Berry phases, impose symmetry and sum rules, find the modes, and apply Gonze and Lee's formulas."}, "notes": ["Our DFT code calculated the response to a field and the vibrations at Γ by perturbation theory in HSE06+D3, for the relaxed crystal."], "structure": {"cell": {"a": 5.621}, "sites": [["Cu", "4a", 0, 0, 0], ["Br", "4c", 0.25, 0.25, 0.25]], "relaxed_in": "HSE06+D3", "starting_structure": "a measured one from the Crystallography Open Database"}, "values": {"electronic_permittivity": 4.3, "static_permittivity": 5.9, "refractive_index": 2.074, "birefringence": 0, "lowest_optical_vibration_at_Γ_in_cm⁻¹": 149, "highest_vibration_at_Γ_without_the_longitudinal_shift_in_cm⁻¹": 149, "highest_vibration_at_Γ_with_the_longitudinal_shift_in_cm⁻¹": 175}, "notes_on_the_results": {"notes": ["Electronic permittivity ε∞, with the ions held: 4.30. Well below the gap and above the vibrations, the mean gives a refractive index of 2.074.", "Born charges in e, as means over directions: Cu +1.07, Br −1.07.", "Static permittivity, with the ions free and the cell held: 5.93. The ions' part comes from the vibration at 149 cm⁻¹, whose kinetic energy is 56% Cu and 44% Br.", "Optical vibrations at Γ, without the longitudinal shift, in cm⁻¹: 149* (×3). Those marked * are infrared-active. With the field that a long polar wave brings, the highest frequency in any direction is 175 cm⁻¹."]}, "run_times": {"this_calculation": ["Our DFT code, HSE06+D3 DFPT Γ-point phonons with their ground state (2 atoms, 8×8×8 k-mesh): 52 s on 16 vCPUs (Intel Xeon).", "Our DFT code, HSE06 single point (2 atoms, 6×6×6 k-mesh): 4 s on 16 vCPUs (Intel Xeon).", "Our DFT code, HSE06 DFPT permittivity and Born charges with their ground state (2 atoms, 6×6×6 k-mesh, 6×6×6 k-mesh for the field's response in a reduced basis, 3×3×3 k-mesh for the exact exchange in that response): 81 s on 16 vCPUs (Intel Xeon).", "Together these used 37 vCPU-minutes."]}}